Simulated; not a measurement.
{"formula": "EuRuTeO6", "space_group": "P-31c", "property": "orbital make-up of the electronic states", "method": {"name": "r²SCAN, with Löwdin's projections of the states", "program": "our DFT code", "known_error": "In our tests on 61 crystals, our DFT code and VASP agreed within 0.05 eV on a centre and 1 point on a share nine times in ten, but another choice of orbitals often changes a share by 10 to 60% of itself, and typically moves a centre by 0.1 eV, or by 0.3 for an early metal's d and 0.7 for a metal's p."}, "notes": ["Our DFT code projects the states on free atoms' orbitals, made orthogonal by Löwdin's method, and our own script averages over energy, so counts and shares are approximate.", "A shell's centre is the mean energy of the middle 80% of its filled states, over all its element's atoms, and its marks are the means around their 10% and 90% points. Its count includes its share of the bonds, so a formally empty shell has one too.", "What a shell has below the lowest energy that is counted, as in the 2s bands of N, O and F, is left out, so its count can be short.", "Energies are from the Fermi level, and states are counted down to −12 eV, or −17 for Te 5s. A shell may have gaps between its marks, so its centre is a mean and needn't be a level. Weight in a distant band can pull a mark far out, and the centre too.", "Densities of states are of both spins, and are converged to about 5%, except beside narrow peaks and in dips. Those at the Fermi level are averaged over about 0.1 eV, so beside a steep edge they take in its tail.", "The rest of the states lies in shells that aren't named, such as most elements' outer s, or in no orbital, as between the atoms. Most metals' empty p shells aren't projected on, so their neighbours' counts and shares take in part of that weight.", "The d shell of Eu is wide enough to take in part of the neighbours' states, so its weight in the filled states and at the Fermi level can be too high.", "These states are calculated without spin–orbit coupling, which would split Eu 4f and Te 5p.", "The remaining notes are on the crystal's structure and ground state.", "r²SCAN can make the volume of a compound of divalent Eu 5% too small. It also binds trivalent Eu too weakly, by about 0.6 eV for each Eu atom beyond its usual error, in our test against measurement.", "The magnetic orders were compared without spin–orbit coupling, which is strong on Ru, and can change which is lowest.", "r²SCAN can give a metal moments that are too large, or that the real one lacks, and can choose the wrong order."], "caution": "The crystal's structure or ground state is in some doubt; see the notes after the results.", "structure": {"cell": {"a": 5.242, "c": 10.199}, "sites": [["Eu", "2b", 0, 0, 0], ["Ru", "2c", "1/3", "2/3", 0.25], ["Te", "2d", "2/3", "1/3", 0.25], ["O", "12i", 0.0087, 0.3727, 0.6441]], "relaxed_in": "r²SCAN", "starting_structure": "a calculated one from the Open Quantum Materials Database"}, "values": {"filled_shells": {"Eu 5d": {"electrons_per_atom": 0.9, "centre_eV": -5.15, "lower_mark_eV": -7.8, "upper_mark_eV": -2.8}, "Eu 4f": {"electrons_per_atom": 6.5, "centre_eV": -0.65, "lower_mark_eV": -1.0, "upper_mark_eV": -0.3}, "Ru 4d": {"electrons_per_atom": 6.0, "centre_eV": -3.33, "lower_mark_eV": -7.2, "upper_mark_eV": -0.4}, "Te 5s": {"electrons_per_atom": 0.8, "centre_eV": -10.97, "lower_mark_eV": -11.6, "upper_mark_eV": -3.7}, "Te 5p": {"electrons_per_atom": 1.3, "centre_eV": -7.52, "lower_mark_eV": -8.0, "upper_mark_eV": -4.8}, "O 2p": {"electrons_per_atom": 4.9, "centre_eV": -4.75, "lower_mark_eV": -7.5, "upper_mark_eV": -2.8}}, "states_at_the_fermi_level_per_eV_per_atom": 0.52, "mean_states_per_eV_per_atom_in_ranges_from_the_fermi_level": {"−1.5 to 0 eV": 0.77, "−0.3 to 0 eV": 0.43, "0 to 0.3 eV": 0.4, "0 to 1.5 eV": 0.15}, "shares_at_the_fermi_level_percent": {"Eu 4f": 62, "Ru 4d": 25, "O 2p": 10, "the rest": 1}, "states_at_the_fermi_level_per_eV_per_atom_of_its_element": {"Eu 5d": 0.022, "Eu 4f": 2.92, "Ru 4d": 1.18, "Te 5s": 0.017, "Te 5p": 0.02, "O 2p": 0.078}}, "ground_state": {"method": "r²SCAN", "program": "our DFT code", "energy_above_hull_meV_per_atom": 15, "magnetic_order": "ferrimagnetic"}, "notes_on_the_results": {"notes": ["Within 1.5 eV of the Fermi level the density of states, per eV and atom and averaged over about 0.1 eV, is highest (1.58) at −0.50 eV. It stays above half of that from −1.08 to −0.38 eV. Within 1.5 eV of the Fermi level it is lowest (0.000) at +1.25 eV.", "The remaining notes are on the crystal's structure and ground state.", "Its Eu has a moment of about 6 μB, which marks it as trivalent, or nearly so. The real trivalent ion has no moment in its ground state, since its orbital moment, which is left out here, cancels its spin. r²SCAN also puts its one empty majority-spin 4f level at or just above the Fermi level, which closes any real gap or makes it far too narrow.", "A distortion to a lower symmetry strains the crystal by up to 0.7% and shifts atoms by up to 0.02 Å, which is averaged out in the structure that is given.", "r²SCAN puts europium's filled 4f states too high, which often closes a gap, and then makes its magnetic order unreliable. In that functional the crystal's electrons nearly fill whole bands, so the real one may well be a semiconductor."]}, "run_times": {"this_property": ["Our DFT code, r²SCAN single point with density of states (18 atoms, 256 k-points, 1,575-point k-mesh for the density of states, spin-polarised): 6.8 min on 16 vCPUs (Intel Xeon)."]}}